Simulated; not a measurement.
{"formula": "Na2SiO3", "space_group": "Cmc2_1", "property": "relaxed structure and ground state", "method": {"name": "vdW-DF-cx", "program": "VASP 6.6.1", "in_general": "The crystal is relaxed with density functional theory in VASP, a plane-wave PAW code, using vdW-DF-cx, a nonlocal van der Waals functional, with spin. DFT starts from a learned potential's guess (PET-MAD or PET-OMat) where that lies near the starting structure, and from the starting structure too where the guess goes far. A few collinear magnetic orders are tried wherever a moment survives, and the relaxation keeps the starting symmetry unless such an order lowers it. All this is at 0 K, for perfectly ordered crystals, without zero-point energy, spin–orbit coupling or a Hubbard U. VASP gives the energies, forces and stresses, and our own optimiser moves the atoms and the cell, with the stress corrected for the finite cutoff."}, "values": {"volume_Å3_per_atom": 13.11, "density_g_per_cm3": 2.58, "formation_energy_eV_per_atom": -2.412, "band_gap_eV": 4.03, "least_direct_gap_eV": 4.31, "magnetic_order": "none"}, "structure": {"cell": {"a": 10.609, "b": 6.125, "c": 4.844}, "sites": [["Na", "8b", 0.1649, 0.1616, 0], ["Si", "4a", 0, 0.3423, 0.4629], ["O", "4a", 0, 0.4138, 0.1241], ["O", "8b", 0.1298, 0.2124, 0.5185]], "relaxed_in": "vdW-DF-cx", "starting_structure": "a measured one from the Crystallography Open Database", "before_relaxation": {"space_group": "Cmc2_1", "cell": {"a": 10.43, "b": 6.02, "c": 4.81}, "sites": [["Na", "8b", 0.166, 0.161, 0], ["Si", "4a", 0, 0.334, 0.437], ["O", "4a", 0, 0.423, 0.105], ["O", "8b", 0.13, 0.214, 0.5]]}}, "measured": ["Measured at an unlisted temperature: a = 10.430 Å, b = 6.020 Å and c = 4.810 Å (Grund and Pizy, Acta Crystallographica 5, 837, 1952; COD 2310858). The relaxed volume is 4.2% larger. In the measured cell, the relaxed fractional coordinates put every atom within 0.08 Å of its measured place."], "notes_on_the_results": {"notes": ["Relaxed Na₂SiO₃: space group Cmc2_1, 12 atoms in the primitive cell, 13.11 Å³ per atom, 2.58 g/cm³", "Neighbours: Na has 5 O at 2.31 to 2.56 Å [distorted NaO₅ trigonal bipyramid]. Si has 4 O (2 at 1.61, 1 at 1.69 and 1 at 1.70 Å) [SiO₄ tetrahedron, angles 103 to 117°]. O1 has 2 Si at 1.69 and 1.70 Å (133° apart) and 2 Na at 2.41 Å. O2 has 1 Si at 1.61 Å and 4 Na at 2.31 to 2.56 Å. The shortest Na–Si distance is 3.05 Å, Si–Si 3.10 Å and Na–Na 3.13 Å.", "Formation energy: −2.412 eV per atom, from bcc Na (space group Im-3m), Si (space group Fd-3m) and O₂ molecules.", "Magnetism: no moments survive from a start with parallel spins.", "Band gap (vdW-DF-cx): 4.03 eV, indirect, from the zone-boundary point k = (0, 0, 0.5) to Γ. The least direct gap is 4.31 eV, at Γ. Here k is in the reciprocal axes of the conventional cell."]}, "run_times": {"this_calculation": ["VASP, vdW-DF-cx single point, 2 runs (12 atoms): 49 s (36 k-points, spin-polarised, light settings) and 61 s (120 k-points) on 16 vCPUs (AMD EPYC).", "The learned potential PET-OMat, finite-difference Hessian to precondition DFT's relaxation (12 atoms): 17 s on 4 vCPUs (AMD EPYC).", "VASP, vdW-DF-cx relaxation (12 atoms, 36 k-points, 3 steps): 76 s on 16 vCPUs (AMD EPYC).", "VASP, vdW-DF-cx single point with band energies (12 atoms, 75 k-points, bands at 100 k-points): 89 s on 16 vCPUs (AMD EPYC).", "Together these used 74 vCPU-minutes."]}}